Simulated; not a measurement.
{"subject": "A step of wet etching: the Si–Si bond of SiH₂(OH)–SiH₃, attacked in water by H₂O₂ with F⁻, as an oxidant, with 3 further water molecules", "context": "The cluster is a free molecule that stands for one site of silicon, with no lattice to hold it. The etchant is met in buffered HF with H₂O₂. Clusters and etchants are crossed systematically, so this needn't be a workable etch, and one step's rate isn't a film's etch rate.", "cluster_smiles": "O[SiH2:1][SiH3:2]", "etchant_smiles": "[OH:3][OH:4].[F-]", "numbered_atoms": "1 is the centre, 2 leaves it, and 3 or an atom like it attacks, and parts from 4. Protons on N, O, S and halogens are free to move, so the names are of the starting forms.", "total_charge": -1, "method": {"search": "A learned potential (OrbMol-v2), with a correction for the solvent that we fitted to DFT, searched at random for the complexes, intermediates and saddles, with protons passing directly or by way of the other molecules. It kept only paths on which the named etchant breaks the named bond, though a water may bind the centre too, and which leave the cluster's other bonds whole. So an attack by another of the molecules, on another bond or on a capping group may be faster. Most of that search ran on a quicker network that we taught to copy the potential, which then refined the lowest. All structures are closed shells, so no path by way of radicals, or of the solid's own electrons and holes, was searched.", "structures_and_vibrations": "B3LYP-D4 in PySCF, in a C-PCM continuum of water with SMD's radii (but at least 2 Å for metals), then converged the lowest candidates, followed each saddle downhill to both its ends by relaxations in short steps, and gave the vibrations, by differences of its forces. Its basis is def2-SVP on H to F, and def2-TZVP on heavier atoms without the main groups' f functions, with diffuse functions on N, chalcogens and halogens. Every structure, vibration and energy here is from DFT or beyond. ", "energies": "Final energies are single points by PySCF, in the def2-TZVPD basis with density fitting, in SMD's continuum of water at 25 °C, with SMD18's radii for Br and I and at least 2 Å for each metal. Elements past Kr have def2's scalar-relativistic core potentials, and there is no other relativity, no spin–orbit coupling and no counterpoise correction. The second continuum is C-PCM, with 1.2 times the van der Waals radii (1.32 Å for H, and at least 2.4 Å for metals) and no surface tensions. The values in a vacuum are on the same structures. There most ions with two or more negative charges don't bind their last electrons, which only the basis holds in. CCSD(T) is a composite estimate of its basis limit in a vacuum, with ωB97M-V's solvation energy added: Hartree–Fock in quadruple zeta, MP2's correlation extrapolated from triple and quadruple zeta (both by PySCF), and Psi4's DLPNO-CCSD(T) less its local MP2 in triple zeta, with its normal cut-offs, but for a tight one on pairs and looser ones on triples. The bases are jun-cc-pV(n+d)Z for H, B to F and Al to Cl, cc-pwCVnZ for the d block, and aug-cc-pwCVnZ less its highest diffuse shell for the heavier p block, with core potentials from Cu on. The d block's outer cores and the heavier p block's d shells are correlated, and other cores are frozen. On 14 small reactions of ours, the local approximation was 0.014 eV (0.6% of their mean size) from canonical CCSD(T) on average, and at most 0.04 eV (3%), and bound every complex a little too weakly.", "charges_and_bond_orders": "Charges, Wiberg's bond orders (both in intrinsic atomic orbitals) and frontier levels are ωB97M-V's in SMD. Atoms are numbered by their lines in that point's own structure, and angles are in degrees.", "free_energies": "A free energy adds to each method's energy the zero-point and thermal terms of a rigid rotor and harmonic oscillator, with Grimme's free-rotor entropy for soft modes, at 1 mol/L. Each state is the lowest arrangement that was found for it, with no symmetry number or entropy of conformers, so values are for one bond. Changes of conformer and of hydrogen bonds, the moves of protons away from an intermediate's centre or within the reactants' and products' complexes, and a metal's uptake of water are all taken to be fast.", "barriers_and_rates": "The barrier is the largest rise in free energy along the path, from the separate reactants, their complex, or any intermediate that is reached before that rise's top. B3LYP-D4, with estimated thermal terms, judges which minima off the path are so reached. But where such a minimum seemed deep enough to raise the barrier, and its way in lay within about 30 kJ/mol of that top, ωB97M-V at 25 °C settles it for all methods. Every method's barrier is along the path that is lowest by ωB97M-V, which needn't be its own lowest. Rates are Eyring's, with no tunnelling or recrossing. The continuum is that of pure water at 25 °C at every temperature, which is a rough stand-in for a hot or concentrated bath, and its own entropy is counted in the energy. Bringing molecules together costs a gas's entropy here, so a barrier from the separate reactants probably grows too fast with temperature, by roughly 15 kJ/mol in 100 K, and these rates give no reliable activation energy."}, "known_errors": "These calculations missed their check against measurements, in every method. On 31 measured rates of molecules in water, ωB97M-V's barriers are 13 kJ/mol (17%) off on average, which is over a hundredfold in rate. It orders 49 of 53 clearly different pairs of molecules' rates rightly, but its differences are about as far off as the measured ones are large. Against 19 etch rates of Si, Ge and their compounds, each taken as one site's barrier, it's 27 kJ/mol (30%) off, and orders only 16 of 21 clear pairs rightly, so it doesn't predict selectivities. Its 22 activation energies are 30 kJ/mol (51%) too low on average. No molecule tested an oxidation, fluoride's attack on Si, or any bond of Si or Ge but Si–O, and nothing tested HfO₂, ZrO₂, a low-k film or any III–V compound but AlN. For Si–Si and Si–H bonds, ωB97M-V's barriers are 4 kJ/mol (5%) off on average against five etch rates of silicon, in baths with no oxidant. In our oxidations by peroxides, ωB97M-V is on average 14 kJ/mol (about 12% of the barrier) above CCSD(T) at 100 highest saddles whose O–O is over 1.7 Å, by up to 49, but on average level with it at 292 shorter ones. So a barrier with a long O–O is probably too high, and its choice between two mechanisms with unlike O–O lengths is unreliable. The products' complex is the lowest oxidised form that was found, which may lie further steps beyond the last saddle. In our own tests, three new searches in place of the one, with an earlier and less thorough way of following them up, moved 102 barriers by 4 kJ/mol (6%) on average, 13 of them by over 10, and by at most 26. Converging and vibrating the structures again in a triple-zeta basis on every atom moved 21 smaller cases' barriers by 1.2 kJ/mol (1.4%) on average, and by at most 4. The forces leave out the grid's response. Adding it, on a finer grid, moved 34 structures' free energies by 0.3 kJ/mol on average (0.4% of a typical barrier), and by at most 3.", "separate_reactants": {"about": "The zero of every level is the cluster alone at 1 mol/L, and the etchant together with its waters at 1 mol/L, each in the continuum. That leaves out the coming together of F⁻ and H₂O₂ from a dilute bath, whose free energy is −6 kJ/mol by ωB97M-V at 1 mol/L, from three waters round each. The etchant's waters are arranged as in a further search, for forms with fewer hydrogen bonds, whose softer vibrations lower the free energy. ", "cluster": {"centre": "Si2", "centre's_charge": 0.87, "centre's_neighbours": [{"atoms": "Si2–Si3", "group": "SiH₃, which leaves", "length_ang": 2.346, "bond_order": 0.99, "charge": 0.37}, {"atoms": "Si2–O1", "group": "OH", "length_ang": 1.669, "bond_order": 0.75, "charge": -0.92, "hydrogen_bonds_accepted": 0, "angle_from_the_leaving_atom": 106}, {"atoms": "Si2–H5", "group": "H", "length_ang": 1.489, "bond_order": 0.91, "charge": -0.18, "angle_from_the_leaving_atom": 111}, {"atoms": "Si2–H6", "group": "H", "length_ang": 1.489, "bond_order": 0.9, "charge": -0.18, "angle_from_the_leaving_atom": 111}], "highest_filled_eV": -10.13, "lowest_empty_eV": 0.879}, "etchant_with_its_waters": {"molecules": "H₂O₂ + F⁻ + 3 H₂O", "highest_filled_eV": -10.671, "imaginary_modes_counted_as_real_per_cm": ["10i"]}}, "mechanism": "oxidation in several steps", "lowest_path_found": [{"point": "the reactants' complex", "molecules": "Si₂H₆O + H₂O₂ + F⁻ + 3 H₂O", "free_energy_at_25_C_kJ_per_mol": {"ωB97M-V": 28.7, "PBE0-D3(BJ)": 22.3, "r²SCAN-D4": 18.5, "LC-ωPBE-D3(BJ)": 31.7, "CCSD(T)": 32.0, "ωB97M-V in C-PCM": 21.7}, "energy_without_thermal_terms_by_ωB97M-V_kJ_per_mol": -47.6, "centre": "Si2", "centre's_charge": 0.86, "centre's_neighbours": [{"atoms": "Si2–Si3", "group": "SiH₃, which leaves", "length_ang": 2.349, "bond_order": 0.98, "charge": 0.35}, {"atoms": "Si2–O1", "group": "OH", "length_ang": 1.656, "bond_order": 0.76, "charge": -0.91, "hydrogen_bonds_accepted": 1, "angle_from_the_leaving_atom": 108}, {"atoms": "Si2–H11", "group": "H", "length_ang": 1.487, "bond_order": 0.91, "charge": -0.17, "angle_from_the_leaving_atom": 111}, {"atoms": "Si2–H12", "group": "H", "length_ang": 1.491, "bond_order": 0.9, "charge": -0.18, "angle_from_the_leaving_atom": 109}]}, {"point": "saddle 1", "what": "Between the two ends of its descents, Si2–O5 forms and H17 moves from O5 to F6.", "unstable_mode_per_cm": "30i", "that_mode_mostly_changes": ["Si2–O5"], "free_energy_at_25_C_kJ_per_mol": {"ωB97M-V": 68.0, "PBE0-D3(BJ)": 67.8, "r²SCAN-D4": 63.5, "LC-ωPBE-D3(BJ)": 72.4, "CCSD(T)": 76.0, "ωB97M-V in C-PCM": 60.1}, "energy_without_thermal_terms_by_ωB97M-V_kJ_per_mol": 3.3, "centre": "Si2", "centre's_charge": 0.86, "centre's_neighbours": [{"atoms": "Si2–Si3", "group": "SiH₃, which leaves", "length_ang": 2.35, "bond_order": 0.96, "charge": 0.34}, {"atoms": "Si2–O1", "group": "OH", "length_ang": 1.705, "bond_order": 0.66, "charge": -0.94, "hydrogen_bonds_accepted": 0, "angle_from_the_leaving_atom": 105}, {"atoms": "Si2–O5", "group": "OH(O)", "length_ang": 2.461, "bond_order": 0.15, "charge": -0.43, "hydrogen_bonds_accepted": 1, "angle_from_the_leaving_atom": 82}, {"atoms": "Si2–H11", "group": "H", "length_ang": 1.477, "bond_order": 0.92, "charge": -0.17, "angle_from_the_leaving_atom": 116}, {"atoms": "Si2–H12", "group": "H", "length_ang": 1.485, "bond_order": 0.9, "charge": -0.18, "angle_from_the_leaving_atom": 115}], "other_changing_bonds": [{"atoms": "O5–H17", "length_ang": 1.119, "bond_order": 0.52}, {"atoms": "F6–H17", "length_ang": 1.243, "bond_order": 0.32}]}, {"point": "intermediate 1", "what": "an adduct", "molecules": "Si₂H₇O₃⁻ + HF + 3 H₂O", "free_energy_at_25_C_kJ_per_mol": {"ωB97M-V": 57.0, "PBE0-D3(BJ)": 54.7, "r²SCAN-D4": 48.4, "LC-ωPBE-D3(BJ)": 61.8, "CCSD(T)": 61.8, "ωB97M-V in C-PCM": 47.3}, "energy_without_thermal_terms_by_ωB97M-V_kJ_per_mol": -12.6, "centre": "Si2", "centre's_charge": 0.86, "centre's_neighbours": [{"atoms": "Si2–Si3", "group": "SiH₃, which leaves", "length_ang": 2.367, "bond_order": 0.92, "charge": 0.29}, {"atoms": "Si2–O1", "group": "OH", "length_ang": 1.86, "bond_order": 0.45, "charge": -0.84, "hydrogen_bonds_accepted": 1, "angle_from_the_leaving_atom": 91}, {"atoms": "Si2–O5", "group": "O(O)", "length_ang": 1.864, "bond_order": 0.45, "charge": -0.52, "hydrogen_bonds_accepted": 2, "angle_from_the_leaving_atom": 87}, {"atoms": "Si2–H11", "group": "H", "length_ang": 1.486, "bond_order": 0.9, "charge": -0.19, "angle_from_the_leaving_atom": 121}, {"atoms": "Si2–H12", "group": "H", "length_ang": 1.487, "bond_order": 0.9, "charge": -0.19, "angle_from_the_leaving_atom": 120}]}, {"point": "saddle 2", "what": "Between the two ends of its descents, H17 moves from O7 to O1 and H19 moves from F6 to O7.", "unstable_mode_per_cm": "354i", "that_mode_mostly_changes": ["F6–H19", "O1–H17", "O7–H19", "O7–H17"], "free_energy_at_25_C_kJ_per_mol": {"ωB97M-V": 66.5, "PBE0-D3(BJ)": 58.1, "r²SCAN-D4": 49.4, "LC-ωPBE-D3(BJ)": 69.8, "CCSD(T)": 77.0, "ωB97M-V in C-PCM": 59.2}, "energy_without_thermal_terms_by_ωB97M-V_kJ_per_mol": 4.7, "centre": "Si2", "centre's_charge": 0.89, "centre's_neighbours": [{"atoms": "Si2–Si3", "group": "SiH₃, which leaves", "length_ang": 2.374, "bond_order": 0.9, "charge": 0.28}, {"atoms": "Si2–O1", "group": "OH", "length_ang": 1.84, "bond_order": 0.47, "charge": -0.87, "hydrogen_bonds_accepted": 1, "angle_from_the_leaving_atom": 91}, {"atoms": "Si2–O5", "group": "O(O)", "length_ang": 1.843, "bond_order": 0.48, "charge": -0.6, "hydrogen_bonds_accepted": 0, "angle_from_the_leaving_atom": 85}, {"atoms": "Si2–H11", "group": "H", "length_ang": 1.493, "bond_order": 0.89, "charge": -0.21, "angle_from_the_leaving_atom": 121}, {"atoms": "Si2–H12", "group": "H", "length_ang": 1.493, "bond_order": 0.89, "charge": -0.21, "angle_from_the_leaving_atom": 122}], "other_changing_bonds": [{"atoms": "O1–H17", "length_ang": 1.361, "bond_order": 0.3}, {"atoms": "F6–H19", "length_ang": 1.174, "bond_order": 0.38}, {"atoms": "O7–H17", "length_ang": 1.095, "bond_order": 0.55}, {"atoms": "O7–H19", "length_ang": 1.174, "bond_order": 0.46}]}, {"point": "intermediate 2", "what": "an adduct", "molecules": "Si₂H₈O₃ + F⁻ + 3 H₂O", "free_energy_at_25_C_kJ_per_mol": {"ωB97M-V": 53.2, "PBE0-D3(BJ)": 52.0, "r²SCAN-D4": 47.9, "LC-ωPBE-D3(BJ)": 57.9, "CCSD(T)": 60.3, "ωB97M-V in C-PCM": 47.8}, "energy_without_thermal_terms_by_ωB97M-V_kJ_per_mol": -18.0, "centre": "Si2", "centre's_charge": 0.84, "centre's_neighbours": [{"atoms": "Si2–Si3", "group": "SiH₃, which leaves", "length_ang": 2.351, "bond_order": 0.96, "charge": 0.32}, {"atoms": "Si2–O1", "group": "OH₂", "length_ang": 2.129, "bond_order": 0.28, "charge": -0.75, "hydrogen_bonds_accepted": 0, "angle_from_the_leaving_atom": 87}, {"atoms": "Si2–O5", "group": "O(O)", "length_ang": 1.778, "bond_order": 0.54, "charge": -0.58, "hydrogen_bonds_accepted": 0, "angle_from_the_leaving_atom": 100}, {"atoms": "Si2–H11", "group": "H", "length_ang": 1.482, "bond_order": 0.9, "charge": -0.17, "angle_from_the_leaving_atom": 119}, {"atoms": "Si2–H12", "group": "H", "length_ang": 1.481, "bond_order": 0.91, "charge": -0.18, "angle_from_the_leaving_atom": 117}]}, {"point": "saddle 3", "what": "Between the two ends of its descents, Si3–O4 forms, Si2–Si3 breaks, O4–O5 breaks and H22 moves from O1 to O5.", "unstable_mode_per_cm": "386i", "that_mode_mostly_changes": ["O4–O5", "Si3–O4"], "free_energy_at_25_C_kJ_per_mol": {"ωB97M-V": 78.8, "PBE0-D3(BJ)": 63.3, "r²SCAN-D4": 34.9, "LC-ωPBE-D3(BJ)": 100.2, "CCSD(T)": 74.0, "ωB97M-V in C-PCM": 63.9}, "energy_without_thermal_terms_by_ωB97M-V_kJ_per_mol": 19.9, "centre": "Si2", "centre's_charge": 1.02, "centre's_neighbours": [{"atoms": "Si2–Si3", "group": "SiH₃, which leaves", "length_ang": 2.473, "bond_order": 0.7, "charge": 0.28}, {"atoms": "Si2–O1", "group": "OH", "length_ang": 1.798, "bond_order": 0.49, "charge": -0.81, "hydrogen_bonds_accepted": 1, "angle_from_the_leaving_atom": 164}, {"atoms": "Si2–O4", "group": "O(O)", "length_ang": 1.72, "bond_order": 0.64, "charge": -0.59, "hydrogen_bonds_accepted": 0, "angle_from_the_leaving_atom": 73}, {"atoms": "Si2–H11", "group": "H", "length_ang": 1.491, "bond_order": 0.86, "charge": -0.22, "angle_from_the_leaving_atom": 96}, {"atoms": "Si2–H12", "group": "H", "length_ang": 1.498, "bond_order": 0.84, "charge": -0.23, "angle_from_the_leaving_atom": 92}], "other_changing_bonds": [{"atoms": "Si3–O4", "length_ang": 2.56, "bond_order": 0.14}, {"atoms": "O4–O5", "length_ang": 1.602, "bond_order": 0.83}], "other_imaginary_modes_counted_as_real_per_cm": ["16i"]}, {"point": "the products' complex", "molecules": "Si₂H₆O₂ + F⁻ + 4 H₂O", "free_energy_at_25_C_kJ_per_mol": {"ωB97M-V": -506.1, "PBE0-D3(BJ)": -486.1, "r²SCAN-D4": -501.7, "LC-ωPBE-D3(BJ)": -491.7, "CCSD(T)": -511.1, "ωB97M-V in C-PCM": -513.0}, "energy_without_thermal_terms_by_ωB97M-V_kJ_per_mol": -589.9, "centre": "Si2", "centre's_charge": 1.37, "centre's_neighbours": [{"atoms": "Si2–Si3", "group": "SiH₃(O), which leaves", "length_ang": 3.116, "bond_order": 0, "charge": 1.02}, {"atoms": "Si2–O1", "group": "OH", "length_ang": 1.629, "bond_order": 0.82, "charge": -0.95, "hydrogen_bonds_accepted": 0}, {"atoms": "Si2–O5", "group": "O(Si)", "length_ang": 1.657, "bond_order": 0.69, "charge": -1.01, "hydrogen_bonds_accepted": 1}, {"atoms": "Si2–H11", "group": "H", "length_ang": 1.479, "bond_order": 0.87, "charge": -0.21}, {"atoms": "Si2–H12", "group": "H", "length_ang": 1.479, "bond_order": 0.88, "charge": -0.2}]}], "barrier": {"at_25_C_kJ_per_mol": {"ωB97M-V": 78.8, "PBE0-D3(BJ)": 67.8, "r²SCAN-D4": 63.5, "LC-ωPBE-D3(BJ)": 100.2, "CCSD(T)": 77.0, "ωB97M-V in C-PCM": 63.9}, "range_over_the_methods_kJ_per_mol": 36.7, "that_range_as_percent_of_ωB97M-V's_barrier": 47, "by_ωB97M-V_it_runs": "from the separate reactants to saddle 3", "its_parts_by_ωB97M-V_kJ_per_mol": {"energy_in_a_vacuum": -48.3, "the_continuum": 68.2, "zero_point_energy": 0.0, "thermal_enthalpy": -4.8, "minus_T_times_entropy": 63.8}, "the_same_rise_by_the_structures'_B3LYP-D4_kJ_per_mol": 68.4}, "rates": [{"celsius": 25, "barrier_by_ωB97M-V_kJ_per_mol": 78.8, "log10_of_the_rate_per_second_with_1_mol_per_L_of_etchant_with_its_parts_together": {"ωB97M-V": -1.0, "PBE0-D3(BJ)": 0.9, "r²SCAN-D4": 1.7, "LC-ωPBE-D3(BJ)": -4.8, "CCSD(T)": -0.7, "ωB97M-V in C-PCM": 1.6}}, {"celsius": 80, "barrier_by_ωB97M-V_kJ_per_mol": 90.4, "log10_of_the_rate_per_second_with_1_mol_per_L_of_etchant_with_its_parts_together": {"ωB97M-V": -0.5, "PBE0-D3(BJ)": 1.2, "r²SCAN-D4": 1.8, "LC-ωPBE-D3(BJ)": -3.7, "CCSD(T)": -0.3, "ωB97M-V in C-PCM": 1.7}}], "net_reaction": {"about": "That bond's reaction with the neutral reagent, between separate molecules in the continuum with no explicit water, each at 1 mol/L but for water, which is pure. The path's own products may differ from these, as by taking up water. Against eight measured equilibria, ωB97M-V's net reactions are 28 kJ/mol (109%) too favourable for the four in which HF replaces a borate's OH, and 6 (47%) off on average for the rest.", "smiles": "OO + O[SiH2][SiH3] >> O + O[SiH2]O[SiH3]", "free_energy_at_25_C_kJ_per_mol": {"ωB97M-V": -537.0, "PBE0-D3(BJ)": -510.4, "r²SCAN-D4": -525.4, "LC-ωPBE-D3(BJ)": -524.8, "CCSD(T)": -546.7, "ωB97M-V in C-PCM": -539.2}, "energy_without_thermal_terms_by_ωB97M-V_kJ_per_mol": -553.7}, "other_saddles_or_held_points": {"about": "These are the structures' own B3LYP-D4 energies, with no thermal terms, above the reactants' complex. None is on the paths above.", "list": [{"between": ["the reactants' complex", "the products' complex"], "is_a_saddle": true, "energy_kJ_per_mol": 72.5, "changing_bonds_ang": ["Si–Si 2.49", "Si–O 2.56", "O–O 1.65", "O–H 1.50", "F–H 0.98"]}]}, "starts_in_the_search": 8439, "doubts": ["Some of these results are doubtful; see the notes after them."], "series": ["Si–SiH₃, with H or OH on the centre, in which what changes is the number of OH groups on the centre", "MH₂(OH)–M′H₃, in which what changes is the elements M and M′", "SiH₂(OH) bound to a larger piece of Si or SiGe, in which what changes is the group that leaves", "SiH₂(OH) bound to a substituted Si, in which what changes is the group that leaves", "SiH₂(OH) bound to a dopant, in which what changes is the group that leaves", "SiH₂(OH)–SiH₃ with each etchant"], "structures_ang": {"the separate cluster": ["O 1.200 1.192 0.939", "Si -0.329 0.684 0.506", "Si -0.036 -1.177 -0.893", "H 1.281 1.957 1.530", "H -1.120 0.325 1.715", "H -1.060 1.772 -0.199", "H 0.677 -2.265 -0.173", "H -1.366 -1.682 -1.326", "H 0.752 -0.807 -2.098"], "the reactants' complex": ["O -0.012 0.571 1.188", "Si 1.640 0.688 1.236", "Si 2.520 -1.449 1.656", "O -1.414 -1.693 1.052", "O -1.630 -1.788 -0.372", "F -1.394 2.071 -0.241", "O 0.065 1.719 -2.379", "O 0.565 -1.023 -1.998", "O -3.204 0.309 -0.812", "H -0.561 1.224 0.625", "H 2.167 1.239 -0.041", "H 2.062 1.618 2.322", "H 4.000 -1.364 1.782", "H 1.974 -1.996 2.927", "H 2.192 -2.398 0.560", "H -0.854 -0.869 1.135", "H -2.292 -1.053 -0.548", "H 0.889 2.209 -2.238", "H -0.488 1.912 -1.573", "H 0.414 -0.062 -2.140", "H -0.155 -1.294 -1.391", "H -3.928 0.393 -0.173", "H -2.557 1.036 -0.578"], "saddle 1": ["O 0.556 2.807 1.640", "Si 0.641 1.567 0.472", "Si 2.729 0.549 0.828", "O 0.700 -1.537 -0.729", "O 0.474 -0.199 -1.233", "F 1.810 -0.067 -3.177", "O -1.885 -2.250 -0.231", "O -2.148 -1.241 2.353", "O -2.166 -0.026 -1.908", "H 1.266 3.466 1.626", "H -0.540 0.781 0.884", "H 0.488 2.255 -0.835", "H 2.618 -0.606 1.761", "H 3.394 0.079 -0.415", "H 3.647 1.531 1.478", "H -0.226 -1.847 -0.532", "H 1.122 -0.145 -2.145", "H -2.040 -1.914 0.681", "H -2.216 -1.537 -0.820", "H -3.057 -1.028 2.615", "H -1.706 -0.379 2.288", "H -2.273 -0.224 -2.850", "H -1.187 -0.036 -1.751"], "intermediate 1": ["O -0.241 -2.530 1.416", "Si 0.329 -0.868 0.805", "Si 0.039 -1.569 -1.438", "O 1.159 1.714 1.211", "O 0.824 0.797 0.128", "F -2.530 -3.200 1.367", "O -1.021 2.245 -1.268", "O -1.268 3.026 1.362", "O 3.106 0.920 -1.367", "H 0.343 -3.278 1.214", "H -0.788 -0.259 1.572", "H 1.645 -1.026 1.479", "H -1.399 -1.885 -1.683", "H 0.791 -2.837 -1.667", "H 0.459 -0.615 -2.502", "H 0.300 2.188 1.361", "H -1.525 -2.914 1.378", "H -0.334 1.655 -0.865", "H -1.684 1.644 -1.641", "H -1.926 2.490 1.829", "H -1.401 2.819 0.407", "H 2.266 0.865 -0.846", "H 2.858 0.620 -2.254"], "saddle 2": ["O -1.261 -0.003 0.243", "Si -0.909 -1.555 -0.681", "Si 1.410 -1.046 -0.726", "O -1.606 -3.930 -1.835", "O -0.425 -3.107 -1.547", "F 1.183 1.989 2.564", "O -0.456 0.307 2.542", "O 1.586 2.956 0.139", "O -0.794 2.394 -1.103", "H -1.122 0.831 -0.265", "H -1.804 -1.140 -1.801", "H -1.528 -2.323 0.440", "H 1.911 -0.795 0.657", "H 1.643 0.226 -1.474", "H 2.326 -2.056 -1.329", "H -1.681 -4.479 -1.034", "H -0.825 0.174 1.520", "H -1.208 0.581 3.090", "H 0.355 1.156 2.564", "H 1.469 2.586 1.051", "H 2.259 2.393 -0.273", "H 0.084 2.621 -0.703", "H -0.604 2.219 -2.037"], "intermediate 2": ["O -1.339 0.001 0.136", "Si -1.464 -1.760 -1.054", "Si 0.852 -1.557 -1.404", "O -1.129 -4.325 -1.599", "O -1.822 -3.149 -2.105", "F 1.432 2.101 1.284", "O 0.263 0.047 2.295", "O -0.119 2.231 -0.765", "O 1.661 4.222 2.762", "H -0.971 0.822 -0.295", "H -2.393 -0.924 -1.850", "H -1.911 -2.347 0.231", "H 1.607 -1.612 -0.122", "H 1.166 -0.248 -2.042", "H 1.391 -2.623 -2.293", "H -0.477 -4.499 -2.302", "H -0.820 -0.073 0.985", "H -0.177 0.325 3.112", "H 0.751 0.861 1.965", "H 0.532 2.221 -0.001", "H 0.407 2.013 -1.549", "H 1.007 4.854 2.431", "H 1.556 3.417 2.181"], "saddle 3": ["O 1.700 0.868 0.845", "Si 0.010 1.481 0.792", "Si -2.427 1.706 0.434", "O -0.654 -0.106 0.788", "O 0.346 -1.333 1.039", "F 3.075 1.149 -1.041", "O 1.458 -0.034 -2.836", "O 0.425 -2.195 -1.520", "O -1.301 -2.757 2.720", "H 2.435 1.028 -0.146", "H 0.045 2.215 2.089", "H 0.327 2.392 -0.354", "H -3.349 1.166 1.481", "H -2.730 3.178 0.377", "H -2.934 1.167 -0.866", "H -0.712 -2.259 2.102", "H 0.362 -1.700 0.110", "H 2.105 0.409 -2.238", "H 1.964 -0.269 -3.629", "H 0.792 -1.427 -2.029", "H -0.474 -2.315 -1.864", "H 1.673 -0.096 1.043", "H -2.137 -2.268 2.705"], "the products' complex": ["O -1.626 0.732 1.788", "Si -1.250 1.849 0.663", "Si 1.865 1.758 0.602", "O 2.091 -1.714 -1.227", "O 0.292 1.651 0.089", "F -1.607 -1.659 1.029", "O 0.155 0.020 -2.327", "O 0.931 -2.175 1.276", "O -1.963 -1.533 -1.535", "H -1.644 -0.245 1.504", "H -2.119 1.751 -0.530", "H -1.351 3.172 1.315", "H 2.729 1.677 -0.595", "H 2.068 3.053 1.296", "H 2.172 0.647 1.532", "H 1.690 -1.882 -0.343", "H 0.204 0.688 -1.620", "H 1.452 -1.111 -1.667", "H -0.638 -0.522 -2.087", "H 1.274 -1.484 1.862", "H -0.045 -1.982 1.197", "H -2.817 -1.099 -1.680", "H -1.864 -1.590 -0.541"]}, "notes_on_the_results": {"doubts": ["For saddle 1: the surface is so flat that the vibrations don't confirm it as a saddle."]}, "run_times": ["search by a learned potential (OrbMol-v2) plus a model of solvation, 2 runs (14 to 23 atoms): 355 to 1,089 s each on 16 vCPUs (AMD EPYC).", "convergence of saddles, with the descents to their ends, by B3LYP-D4 in C-PCM water, in PySCF, 7 runs (23 atoms): 220 to 2,324 s each on 8 vCPUs (AMD EPYC, Intel Xeon).", "relaxation of the lowest candidates by B3LYP-D4 in C-PCM water, in PySCF, 4 runs (23 atoms): 238 to 331 s each on 8 vCPUs (AMD EPYC, Intel Xeon).", "vibrations by B3LYP-D4 in C-PCM water, in PySCF, 7 runs (23 atoms): 385 to 713 s each on 16 vCPUs (AMD EPYC).", "def2-TZVPD single points in PySCF, in four functionals in SMD water, and in ωB97M-V also in C-PCM and a vacuum, 17 runs (3 to 23 atoms): 18 to 1,354 s each on 4 vCPUs (AMD EPYC, Intel Xeon).", "search by a learned potential (OrbMol-v2) plus a model of solvation, 4 runs (3 to 10 atoms): 10 to 256 s each on 4 vCPUs (AMD EPYC).", "relaxation of the lowest candidates by B3LYP-D4 in C-PCM water, in PySCF, 5 runs (3 to 14 atoms): 17 to 348 s each on 4 vCPUs (AMD EPYC).", "vibrations by B3LYP-D4 in C-PCM water, in PySCF, 5 runs (3 to 14 atoms): 7 to 247 s each on 4 vCPUs (AMD EPYC, Intel Xeon)."]}